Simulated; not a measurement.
{"conductor": "PtAl (B20)", "space_group": "P2_13 (198)", "shape": "a free-standing (100) film with both faces ending in Al and Pt that, as cut, lies 0.92 Å above the next layer, of Al and Pt", "atoms_in_the_bare_cut's_repeat": "Al6Pt6", "cover_on_the_upper_face": "N", "nominal_thickness_nm_at_r²SCAN's_lattice": 0.73, "series": ["The (100) films of PtAl (B20) with both faces ending in Al and Pt that, as cut, lies 0.92 Å above the next layer, of Al and Pt, with N on the upper face", "Covers on the 0.73 nm (100) film of PtAl (B20) with both faces ending in Al and Pt that, as cut, lies 0.92 Å above the next layer, of Al and Pt"], "about": "The ballistic conductance counts the channels that are open along the current, with the atoms at rest. It's the most that this perfect periodic structure could pass, with ideal contacts, and isn't a resistivity: a real line conducts far less once it's longer than a mean free path, and roughness can scatter its surface's states most.", "method": "Plane-wave PAW DFT in VASP, in r²SCAN, PBEsol, RPBE and PBEsol+SOC, at 450 eV, with the datasets N, Al and Pt, about 13 Å of vacuum and no dipole correction. The structure is r²SCAN's, and in PBEsol and RPBE it's scaled evenly to that method's own bulk volume, without being relaxed again. PBEsol+SOC adds spin–orbit coupling to PBEsol's converged potential, without further self-consistency. The self-consistent run, which gives the work function, has a Gaussian smearing of 0.06 eV, and k-points that span 60 Å or more. In its fixed potential we took the bands and their slopes at 915 k-points in r²SCAN, on a mesh that is 2 times as fine near the Fermi level. Our own script then continued each level linearly across its cell of that mesh, found the chemical potential at 300 K, and averaged the number of open channels over the electrons' energies. The bulk's values are calculated likewise, along the same direction. The nominal thickness is that of a layer that holds the conductor's atoms at the bulk's mean volume for an atom. The adsorption energy is over the bare film and half of a molecule of N2, at 0 K and with no zero-point energy, so a negative one binds. 1 fΩ m² is 10⁻¹⁵ Ω m², and one quantum is 77.5 µS.", "structure_found_by": "It's a flat cut through the crystal. It keeps r²SCAN's bulk lattice along its plane, in the shortest repeat. PBEsol relaxed all its atoms, both as cut and from a shaken start with no symmetry. The shaken one ended no lower, to within 5 meV, so r²SCAN then relaxed the other. Longer repeats and other packings weren't searched, so it needn't be the lowest form, and a real film might reconstruct or break up. One N atom in each repeat was then set on the upper face at 6 places in turn, and the whole film was shaken and relaxed in PBEsol. Those ended up to 0.94 eV apart, and r²SCAN relaxed the lowest, in any symmetry that it nearly had and that cost it no energy. It did the same for the next that was over 0.02 eV higher, and this is the lower of the two. Other coverages, other orders and starts beneath the face weren't tried. The cover has one atom in each repeat of the bare film, or 4.2 per nm². It's perfectly ordered, so it changes the bands but scatters nothing. Its atoms lie 4.9 Å apart, in rows that are 4.9 Å apart and run at 0° to [010] and 90° to [001]. r²SCAN's relaxation has 0.1 eV of smearing, and k-points that span 40 Å or more. With those it also tried a start with parallel moments and one with mixed signs. No moment of 0.1 μB stayed that lowers the cell by 3 meV, so the final runs start with no spin.", "tests": "Our sums gave free electrons' exact conductance within 1% in one, two and three dimensions, but they can miscount at a node or a small gap, usually upwards, unless the mesh there is very fine. Several metals' bulk conductances are within about 1% of those that a second code, our DFT code, gave by another method, and CoSi's and CuAl2's within 3%. A finer mesh moved most tested bulks' by at most about 1%. In seven films, of Cu, Ru, Mo, NiAl, MoP, CoSi and NbAs, a cutoff of 600 eV, 5 Å more vacuum, denser k-points or a finer mesh for the bands moved r²SCAN's conductance by at most 1.1%, its excess energy by 0.4% and its work function by 0.03 eV (0.7%). ", "lab_check": "The conductance hasn't been checked against measurements. The work functions missed our check, on 24 clean faces of ten elements, in films of 1.5 nm or more, against Derry, Kern and Worth's recommended values (as arXiv:1902.07811 quotes them). On average r²SCAN's were 0.28 eV (5.9%) off, PBEsol's 0.20 eV (4.2%) and RPBE's 0.41 eV (8.7%), mostly too low, where our mark was 5%. Their changes between faces were 38 to 43% off, against a mark of 35%, though about 89% had the right sign.", "results": {"r²SCAN": {"ballistic_conductance_along": {"[010]": {"in_quanta_of_2e2_over_h_per_nm_of_width": 2.98, "per_area_of_the_cross_section_per_fOhm_m2": 0.316, "the_bulk's_per_fOhm_m2": 0.202, "over_the_bulk's": 1.56, "over_the_bare_film's": 0.679, "quanta_with_the_chemical_potential_shifted_by_eV": {"-0.2": 2.69, "-0.1": 2.52, "+0.1": 3.4, "+0.2": 2.93}, "conductivity_over_the_bulk's_if_all_states_had_one_lifetime": 1.06}, "[001]": {"in_quanta_of_2e2_over_h_per_nm_of_width": 3.49, "per_area_of_the_cross_section_per_fOhm_m2": 0.37, "the_bulk's_per_fOhm_m2": 0.202, "over_the_bulk's": 1.83, "over_the_bare_film's": 0.782, "quanta_with_the_chemical_potential_shifted_by_eV": {"-0.2": 3.01, "-0.1": 2.97, "+0.1": 3.73, "+0.2": 2.97}, "conductivity_over_the_bulk's_if_all_states_had_one_lifetime": 1.6}}, "density_of_states_at_the_chemical_potential_per_eV_and_atom_of_the_conductor": 0.298, "the_bulk's_density_of_states": 0.136, "mean_of_the_two_faces'_work_functions_eV": 5.0, "adsorption_energy_eV_per_atom": 0.67}, "PBEsol": {"lengths_scaled_by": 0.9981, "ballistic_conductance_along": {"[010]": {"in_quanta_of_2e2_over_h_per_nm_of_width": 2.99, "per_area_of_the_cross_section_per_fOhm_m2": 0.317, "the_bulk's_per_fOhm_m2": 0.209, "over_the_bulk's": 1.52, "over_the_bare_film's": 0.661, "quanta_with_the_chemical_potential_shifted_by_eV": {"-0.2": 2.73, "-0.1": 2.5, "+0.1": 3.34, "+0.2": 2.86}, "conductivity_over_the_bulk's_if_all_states_had_one_lifetime": 0.996}, "[001]": {"in_quanta_of_2e2_over_h_per_nm_of_width": 3.48, "per_area_of_the_cross_section_per_fOhm_m2": 0.369, "the_bulk's_per_fOhm_m2": 0.209, "over_the_bulk's": 1.77, "over_the_bare_film's": 0.755, "quanta_with_the_chemical_potential_shifted_by_eV": {"-0.2": 3.21, "-0.1": 3.08, "+0.1": 3.71, "+0.2": 2.91}, "conductivity_over_the_bulk's_if_all_states_had_one_lifetime": 1.48}}, "density_of_states_at_the_chemical_potential_per_eV_and_atom_of_the_conductor": 0.326, "the_bulk's_density_of_states": 0.149, "mean_of_the_two_faces'_work_functions_eV": 5.04, "adsorption_energy_eV_per_atom": 0.64}, "RPBE": {"lengths_scaled_by": 1.0133, "ballistic_conductance_along": {"[010]": {"in_quanta_of_2e2_over_h_per_nm_of_width": 2.9, "per_area_of_the_cross_section_per_fOhm_m2": 0.303, "the_bulk's_per_fOhm_m2": 0.232, "over_the_bulk's": 1.31, "over_the_bare_film's": 0.62, "quanta_with_the_chemical_potential_shifted_by_eV": {"-0.2": 2.78, "-0.1": 2.52, "+0.1": 3.36, "+0.2": 2.88}, "conductivity_over_the_bulk's_if_all_states_had_one_lifetime": 0.899}, "[001]": {"in_quanta_of_2e2_over_h_per_nm_of_width": 3.42, "per_area_of_the_cross_section_per_fOhm_m2": 0.358, "the_bulk's_per_fOhm_m2": 0.232, "over_the_bulk's": 1.54, "over_the_bare_film's": 0.747, "quanta_with_the_chemical_potential_shifted_by_eV": {"-0.2": 3.18, "-0.1": 3.02, "+0.1": 3.7, "+0.2": 2.91}, "conductivity_over_the_bulk's_if_all_states_had_one_lifetime": 1.34}}, "density_of_states_at_the_chemical_potential_per_eV_and_atom_of_the_conductor": 0.322, "the_bulk's_density_of_states": 0.185, "mean_of_the_two_faces'_work_functions_eV": 4.84, "adsorption_energy_eV_per_atom": 0.95}, "PBEsol+SOC": {"lengths_scaled_by": 0.9981, "ballistic_conductance_along": {"[010]": {"in_quanta_of_2e2_over_h_per_nm_of_width": 2.96, "per_area_of_the_cross_section_per_fOhm_m2": 0.315, "the_bulk's_per_fOhm_m2": 0.198, "over_the_bulk's": 1.59, "over_the_bare_film's": 0.723, "quanta_with_the_chemical_potential_shifted_by_eV": {"-0.2": 2.61, "-0.1": 2.45, "+0.1": 3.18, "+0.2": 2.47}, "conductivity_over_the_bulk's_if_all_states_had_one_lifetime": 1.07}, "[001]": {"in_quanta_of_2e2_over_h_per_nm_of_width": 3.2, "per_area_of_the_cross_section_per_fOhm_m2": 0.34, "the_bulk's_per_fOhm_m2": 0.198, "over_the_bulk's": 1.72, "over_the_bare_film's": 0.76, "quanta_with_the_chemical_potential_shifted_by_eV": {"-0.2": 2.99, "-0.1": 2.76, "+0.1": 3.44, "+0.2": 2.68}, "conductivity_over_the_bulk's_if_all_states_had_one_lifetime": 1.49}}, "density_of_states_at_the_chemical_potential_per_eV_and_atom_of_the_conductor": 0.347, "the_bulk's_density_of_states": 0.167}}, "agreement_on_the_conductance_per_area": {"[010]": {"range_across_methods_as_percent_of_their_mean": 4, "it_is": "above the bulk's in every method"}, "[001]": {"range_across_methods_as_percent_of_their_mean": 8, "it_is": "above the bulk's in every method"}}, "inside_the_film": {"about": "In r²SCAN. The shares of the conductance along [010] weigh each state by its projections on the atoms' spheres, which favour d orbitals.", "layers": 6, "spacings_of_the_top_layers_in_the_bulk_and_here_A": [[0.923, 0.771], [1.516, 1.639], [0.923, 0.809]], "the_cover": {"atoms_per_nm2": 4.2, "height_over_the_conductor's_highest_atom_A": 0.73, "bonds_within_1.25_times_its_shortest_A": {"Al": [1.8, 1.85], "Pt": [2.05]}, "percent_of_the_conductance": 6.1}, "percent_of_the_conductance_by_layer_from_the_top": [["AlPt", 15.3], ["AlPt", 15.1], ["AlPt", 14.6], ["AlPt", 14.5], ["AlPt", 15.9], ["AlPt", 18.4]]}, "structure_in_r²SCAN": {"repeat_A": [[4.8774, 0.0, 0.0], [0.0, 4.8774, 0.0]], "currents'_directions": {"[010]": [1.0, 0.0, 0.0], "[001]": [0.0, 1.0, 0.0]}, "atoms_A": [["Pt", 6.61, 4.11, 7.578], ["Al", 5.74, 6.57, 7.61], ["Al", 4.206, 4.09, 8.236], ["Pt", 8.183, 6.491, 8.442], ["Pt", 5.667, 5.674, 10.108], ["Al", 6.653, 8.073, 9.849], ["Al", 8.098, 5.673, 10.881], ["Pt", 4.232, 8.107, 10.696], ["Pt", 6.628, 3.923, 12.202], ["Al", 5.763, 6.424, 12.653], ["Al", 4.145, 4.047, 13.178], ["Pt", 8.108, 6.683, 13.22], ["N", -0.104, 0.675, 13.949]]}, "notes_on_the_results": {"doubts": ["In r²SCAN the cover is unstable to its molecules at this coverage."]}, "run_times": ["r²SCAN relaxation of a bulk crystal, in VASP, 2 runs (8 atoms): 48 to 188 s each on 16 vCPUs (AMD EPYC).", "r²SCAN bands of a bulk crystal, in VASP (8 atoms): 1,477 s on 32 vCPUs (AMD EPYC).", "PBEsol relaxation of a bulk crystal, in VASP, 2 runs (8 atoms): 23 to 57 s each on 16 vCPUs (AMD EPYC, Intel Xeon).", "PBEsol bands of a bulk crystal, in VASP (8 atoms): 867 s on 32 vCPUs (Intel Xeon).", "RPBE relaxation of a bulk crystal, in VASP, 2 runs (8 atoms): 16 to 48 s each on 16 vCPUs (Intel Xeon).", "RPBE bands of a bulk crystal, in VASP (8 atoms): 452 s on 32 vCPUs (AMD EPYC).", "PBEsol bands with spin–orbit coupling of a bulk crystal, in VASP (8 atoms): 1,218 s on 32 vCPUs (Intel Xeon).", "PBEsol relaxation of a film, in VASP, 10 runs (12 to 13 atoms): 124 to 2,726 s each on 16 vCPUs (AMD EPYC, Intel Xeon).", "r²SCAN relaxation of a film, in VASP, 3 runs (12 to 13 atoms): 911 to 1,513 s each on 16 vCPUs (AMD EPYC, Intel Xeon).", "r²SCAN single point of a film, in VASP, 7 runs (12 to 13 atoms): 246 to 1,264 s each on 16 vCPUs (AMD EPYC, Intel Xeon).", "r²SCAN bands of a film, in VASP, 2 runs (12 to 13 atoms): 837 to 6,392 s each on 16 vCPUs (AMD EPYC).", "r²SCAN single point of a bulk crystal, in VASP (8 atoms): 227 s on 16 vCPUs (AMD EPYC).", "PBEsol bands of a film, in VASP, 2 runs (12 to 13 atoms): 658 to 933 s each on 16 vCPUs (AMD EPYC).", "PBEsol single point of a bulk crystal, in VASP (8 atoms): 63 s on 16 vCPUs (Intel Xeon).", "RPBE bands of a film, in VASP, 2 runs (12 to 13 atoms): 471 to 1,899 s each on 16 vCPUs (AMD EPYC).", "RPBE single point of a bulk crystal, in VASP (8 atoms): 135 s on 16 vCPUs (Intel Xeon).", "PBEsol bands with spin–orbit coupling of a film, in VASP, 2 runs (12 to 13 atoms): 2,704 to 4,453 s each on 16 vCPUs (AMD EPYC, Intel Xeon).", "PBEsol relaxation of a film, in VASP, which ended unfinished, 2 runs (13 atoms): 1,719 to 2,466 s each on 16 vCPUs (AMD EPYC).", "r²SCAN relaxation of a molecule, in VASP, 2 runs (2 atoms): 21 to 35 s each on 16 vCPUs (AMD EPYC).", "r²SCAN single point of a molecule, in VASP (2 atoms): 20 s on 16 vCPUs (AMD EPYC).", "PBEsol single point of a film, in VASP (12 atoms): 157 s on 16 vCPUs (AMD EPYC).", "PBEsol relaxation of a molecule, in VASP, 2 runs (2 atoms): 8 to 25 s each on 16 vCPUs (AMD EPYC, Intel Xeon).", "PBEsol single point of a molecule, in VASP (2 atoms): 11 s on 16 vCPUs (AMD EPYC).", "RPBE single point of a film, in VASP (12 atoms): 211 s on 16 vCPUs (Intel Xeon).", "RPBE relaxation of a molecule, in VASP, 2 runs (2 atoms): 7 to 18 s each on 16 vCPUs (AMD EPYC, Intel Xeon).", "RPBE single point of a molecule, in VASP (2 atoms): 19 s on 16 vCPUs (AMD EPYC)."]}